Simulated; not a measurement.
{"formula": "B2AsP", "space_group": "P-4m2", "property": "point defect", "of": {"defect": "As vacancy"}, "method": {"name": "DD-RSH-CAM supercell at one k-point, with the atoms held where r²SCAN left them after a search in PBEsol, and corrected for its size", "program": "VASP 6.6.1, with our DFT code for the band gap and the permittivities, and pydefect 0.10.1 for the correction", "known_error": "Seven anion vacancies' levels were 0.2 eV from measured ones on average."}, "notes": ["Charges from +3 to −3 were calculated, in a supercell of 68 atoms whose images lie 9.9 Å apart. There, at one mean-value k-point, away from Γ, VASP relaxed 21 defect structures with PBEsol, and then, with r²SCAN, the best at each charge that the defect held. A relaxation stops, often at its first step in the second functional, once it is predicted to gain under 4 meV more in the first or 8 meV in the second, and that gain is counted. One that runs out of steps may have up to 50 meV left. The size correction (after Kumagai and Oba) uses a static permittivity of 9.1 to 9.2 by axis.", "VASP then ran DD-RSH-CAM on four of the defect's structures and on the perfect cell, with the atoms held. Those are the states that were stable in r²SCAN or might become so, and the hybrid hasn't tested any other charge. The valence-band top is the perfect cell's highest level, moved by r²SCAN's step from its k-point to the true top, and the gap of 1.8 eV is DD-RSH-CAM's by our DFT code. DD-RSH-CAM's share of exact exchange falls from 100% at short range to 11% at long range, which is the inverse of the crystal's electronic permittivity, and is half way between at 0.3 Å.", "The remaining notes are on the crystal's structure and ground state.", "The gap in r²SCAN is typically 20 to 30% too narrow, by our tests."], "caution": "Some of these results are doubtful; see the notes after them.", "values": {"host_band_gap_eV": 1.79, "stable_charges": [1, 0], "further_charges_may_be_stable": true, "transition_levels": [{"charges": "+1/0", "above_valence_band_eV": 0.98, "below_conduction_band_eV": 0.81}]}, "structure": {"cell": {"a": 3.293, "c": 4.661}, "sites": [["B", "2g", 0, 0.5, 0.2624], ["As", "1a", 0, 0, 0], ["P", "1c", 0.5, 0.5, 0.5]], "relaxed_in": "r²SCAN", "starting_structure": "a calculated one from the Alexandria database"}, "ground_state": {"method": "r²SCAN", "program": "our DFT code", "energy_above_hull_meV_per_atom": 29, "magnetic_order": "none"}, "notes_on_the_results": {"notes": ["As the Fermi level rises through the gap, the defect's charge goes from +1 to 0. (+1/0) lies 0.98 eV above the valence-band top and 0.81 eV below the conduction-band bottom. No negative state was found to be stable in the gap (though −1 misses by under 0.01 eV).", "Counting from the valence-band top, the study from r²SCAN's energies, in HSE06's gap of 1.8 eV, has (+1/0) at 0.81 eV; (0/−1) at 1.80 eV. That puts (+1/0) 0.99 eV and (0/−1) 0.00 eV below HSE06's conduction-band bottom.", "At a charge of +1, its 4 nearest B (at first 2.05 Å away) move about 0.1 Å outwards. At a charge of 0, with one unpaired electron and 57% of the atoms' spin on two B, its 4 nearest B (at first 2.05 Å away) move about 0.05 Å outwards.", "The study in r²SCAN has these doubts, which the hybrid hasn't tested. With the Fermi level at the conduction-band bottom, P on As's site and a distant vacancy of P together cost 3.2 eV less, so there this vacancy may turn into such a pair."]}, "run_times": {"this_property": ["Our DFT code, r²SCAN DFPT permittivity and Born charges with their ground state (4 atoms, 490 k-points, 1,690-point k-mesh for the density and further k-points of its own for the field's response): 29 s on 4 vCPUs (AMD EPYC).", "Our DFT code, RPA@r²SCAN dielectric matrix at one q-point with its ground state (4 atoms, 8 k-points, 454 empty bands, 150 eV screening cutoff): 5 s on 4 vCPUs (Intel Xeon).", "Our DFT code, DD-RSH-CAM single point (4 atoms, 256 k-points): 14 s on 16 vCPUs (Intel Xeon).", "Our DFT code, DD-RSH-CAM's screened stand-in single point with band energies (4 atoms, 256 k-points, bands at 3 k-points): 19 s on 16 vCPUs (Intel Xeon).", "Our DFT code, r²SCAN single point (4 atoms, 245 k-points): 5 s on 4 vCPUs (Intel Xeon).", "Our DFT code, HSE06 single point with band energies (4 atoms, 256 k-points, bands at 3 k-points): 16 s on 16 vCPUs (Intel Xeon).", "Our DFT code, r²SCAN single point with band energies (4 atoms, 567 k-points, bands at 4 k-points): 7 s on 4 vCPUs (Intel Xeon).", "Our DFT code, r²SCAN DFPT Γ-point phonons, permittivity and Born charges with their ground state (4 atoms, 490 k-points, 1,690-point k-mesh for the density and further k-points of its own for the field's response): 53 s on 4 vCPUs (AMD EPYC).", "pydefect, finite-size charge corrections, 28 runs: 2 to 3 s each on 4 vCPUs, summing to 75 s.", "Its runs, timed or not, include those on the perfect crystal, and the semilocal search for the defect's structures."]}}